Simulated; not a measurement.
{"series": "F on N's site in cubic BN, at each charge, as a scatterer of heat", "what_changes": "the charge", "about": "These values are gathered from the members' own records, and the series may have further members that aren't given here. A pair of members is compared in the methods that have both. The methods disagree on it if two put it in opposite orders, each by more than any stated margin, and it's otherwise too close to tell if one is within that margin. Signs are counted likewise. A percentage is null where the mean size is within the margin. Agreement between methods doesn't show that they're right.", "quantities": [{"quantity": "the thermal resistivity that 1e20 defects per cm³ add at 300 K, in m K/kW", "methods_and_checks": ["Each value is from VASP's force constants in that method, our T-matrix for one defect, and phono3py's Boltzmann equation, with our own sum over the three lowest branches. HSE06 and PBEsol take part of their force constants from r²SCAN, so the three aren't independent. Scattering by free carriers is left out, and for dopants that give them the measured added resistivity is typically four times r²SCAN's. For other impurities r²SCAN's is typically off by a factor of 1.6, either way. Both missed our pass mark of 1.5. Defects nearly always lower the conductivity, so the tally of signs says little here."], "members": [{"member": "a charge of +2", "r²SCAN": 1.24, "HSE06": 1.17, "PBEsol": 1.2}, {"member": "a charge of +1", "note": "It's rough in r²SCAN, for a reason that its own record gives.", "r²SCAN": 1.84}, {"member": "a charge of 0", "note": "It's rough in every method, for a reason that its own record gives.", "r²SCAN": 1.98, "HSE06": 1.93, "PBEsol": 1.53}], "agreement": {"all methods": {"on_each_member's_sign": {"agree": 2, "disagree": 0}, "on_each_pair's_order": {"agree": 1, "disagree": 0}}, "HSE06 against r²SCAN": {"on_each_member's_sign": {"agree": 2, "disagree": 0}, "on_each_pair's_order": {"agree": 1, "disagree": 0}, "mean_difference": -0.06, "mean_absolute_difference_as_percent_of_the_mean_size": 3.7, "mean_absolute_difference_in_changes_between_members_as_percent_of_their_mean_size": 2.7}, "PBEsol against r²SCAN": {"on_each_member's_sign": {"agree": 2, "disagree": 0}, "on_each_pair's_order": {"agree": 1, "disagree": 0}, "mean_difference": -0.245, "mean_absolute_difference_as_percent_of_the_mean_size": 15.2, "mean_absolute_difference_in_changes_between_members_as_percent_of_their_mean_size": 55.4}}}, {"quantity": "the fall in the conductivity, as a mean over directions, at 300 K with 1e20 defects per cm³, in per cent", "methods_and_checks": ["Each value is from VASP's force constants in that method, our T-matrix for one defect, and phono3py's Boltzmann equation, with our own sum over the three lowest branches. HSE06 and PBEsol take part of their force constants from r²SCAN, so the three aren't independent. Scattering by free carriers is left out, and for dopants that give them the measured added resistivity is typically four times r²SCAN's. For other impurities r²SCAN's is typically off by a factor of 1.6, either way. Both missed our pass mark of 1.5. Defects nearly always lower the conductivity, so the tally of signs says little here."], "members": [{"member": "a charge of +2", "r²SCAN": 49.4, "HSE06": 50.7, "PBEsol": 50.4}, {"member": "a charge of +1", "note": "It's rough in r²SCAN, for a reason that its own record gives.", "r²SCAN": 59.2}, {"member": "a charge of 0", "note": "It's rough in every method, for a reason that its own record gives.", "r²SCAN": 60.9, "HSE06": 62.9, "PBEsol": 56.4}], "agreement": {"margin": 1.0, "all methods": {"on_each_member's_sign": {"agree": 2, "disagree": 0}, "on_each_pair's_order": {"agree": 1, "disagree": 0}}, "HSE06 against r²SCAN": {"on_each_member's_sign": {"agree": 2, "disagree": 0}, "on_each_pair's_order": {"agree": 1, "disagree": 0}, "mean_difference": 1.65, "mean_absolute_difference_as_percent_of_the_mean_size": 3.0, "mean_absolute_difference_in_changes_between_members_as_percent_of_their_mean_size": 6.1}, "PBEsol against r²SCAN": {"on_each_member's_sign": {"agree": 2, "disagree": 0}, "on_each_pair's_order": {"agree": 1, "disagree": 0}, "mean_difference": -1.75, "mean_absolute_difference_as_percent_of_the_mean_size": 5.0, "mean_absolute_difference_in_changes_between_members_as_percent_of_their_mean_size": 47.8}}}, {"quantity": "the guest's mean stiffness against being moved alone, as a change in per cent from that of the atom that it replaces", "methods_and_checks": ["Each value is from VASP's force constants in that method, our T-matrix for one defect, and phono3py's Boltzmann equation, with our own sum over the three lowest branches. HSE06 and PBEsol take part of their force constants from r²SCAN, so the three aren't independent. Scattering by free carriers is left out, and for dopants that give them the measured added resistivity is typically four times r²SCAN's. For other impurities r²SCAN's is typically off by a factor of 1.6, either way. Both missed our pass mark of 1.5."], "members": [{"member": "a charge of +2", "r²SCAN": -75.0, "HSE06": -76.0, "PBEsol": -75.0}, {"member": "a charge of +1", "note": "It's rough in r²SCAN, for a reason that its own record gives.", "r²SCAN": -84.0}, {"member": "a charge of 0", "note": "It's rough in every method, for a reason that its own record gives.", "r²SCAN": -86.0, "HSE06": -86.0, "PBEsol": -90.0}], "agreement": {"margin": 2.0, "all methods": {"on_each_member's_sign": {"agree": 2, "disagree": 0}, "on_each_pair's_order": {"agree": 1, "disagree": 0}}, "HSE06 against r²SCAN": {"on_each_member's_sign": {"agree": 2, "disagree": 0}, "on_each_pair's_order": {"agree": 1, "disagree": 0}, "mean_difference": -0.5, "mean_absolute_difference_as_percent_of_the_mean_size": 0.6, "mean_absolute_difference_in_changes_between_members_as_percent_of_their_mean_size": 9.1}, "PBEsol against r²SCAN": {"on_each_member's_sign": {"agree": 2, "disagree": 0}, "on_each_pair's_order": {"agree": 1, "disagree": 0}, "mean_difference": -2.0, "mean_absolute_difference_as_percent_of_the_mean_size": 2.5, "mean_absolute_difference_in_changes_between_members_as_percent_of_their_mean_size": 36.4}}}]}